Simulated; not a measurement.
{"step": "NiCl2* + SiI3* → NiCl* + SiClI3*", "face": "NiSi₂(111)", "about": "Part of a network of reactions for the thermal atomic layer deposition of NiSi2 on itself. The slab was cut from the crystal at rev-vdW-DF2's lattice (a = 5.437 Å), and is 10.9 Å thick, with its lowest 50% of atoms held and Si outermost. In rev-vdW-DF2 it had the lowest surface energy of 18 endings of 9 low-index faces that aren't polar, each in its smallest cell, at chemical potentials midway between those of the film's equilibria with its two neighbouring solids. In rev-vdW-DF2's tests of this slab with Cl, CO and an adatom, a finer k-mesh than the energies' moved an energy of adsorption by up to 0.02 eV (2.5%), a wider cell (where the site was the same) by 0.009 eV (1.1%), and more held layers by 0.01 eV (1.2%), where the percentages are of those energies' mean size.", "method": "Plane-wave PAW DFT in our DFT code. rev-vdW-DF2 made the structures and vibrations, from starts that learned potentials proposed, and r²SCAN+rVV10, optB88-vdW and RPBE are single points on those structures. optB88-vdW is close kin to rev-vdW-DF2, so their agreement shows little, and RPBE has no dispersion, so it binds large fragments too weakly. A star marks what is adsorbed. Each fragment is alone in its cell on a clean face, where a film that grows is crowded and rough. Energies are electronic, with no zero-point energy unless they say so. The slab is Ni36Si72, with its lowest 54 atoms held, in a cell of 1.15 nm² by 27.5 Å, with a dipole correction. Its k-mesh is 2×2 shifted for structures and 3×3 shifted for energies, which are extrapolated from a Gaussian smearing of 0.2 eV. Each energy had a search for lower electronic states. rev-vdW-DF2's also tested for a magnet, and the other methods have spin only where it found one. Wavenumbers are with the slab held still, so by the reduced mass the stretch of a bond to one of its atoms is too low, by up to about half where that atom is much the lighter. Reactants and products are each at their lowest found, and apart, from runs that aren't among those timed here. For a metal complex that any cycle doses, a whole silane, H2, O2, O3 and N2O, that is only among the forms in which it lands from the gas. Atoms count as bonded within 1.22 times the sum of their covalent radii plus 0.1 Å, and hollows of different stacking aren't told apart.", "search": "The learned potential PET-MAD began 18 scans and 40 guesses with the bonds half made, and refined the lowest, which it also tried at 24 other places. Another learned potential climbed from 32 copies of the lowest tops. DFT tried 1 of the lowest paths, and a lower one may exist. Moves between sites and conformers are taken to be faster than the step. One calculator jumped between all these structures, which is the likely cause of any warning on its trajectory's energy.", "known_errors": ["Against 15 barriers of small molecules on Ru, Rh, Ir and NiAl, derived from measurements (three are those of functionals that match molecular beams, one of them RPBE), the mean absolute error was 0.41 eV (46% of the mean size) in rev-vdW-DF2, 0.50 (55%) in r²SCAN+rVV10, 0.35 (39%) in optB88-vdW and 0.16 (18%) in RPBE. On average rev-vdW-DF2 put the 7 from the gas 0.56 eV (77%) too low, the 5 splittings on the surface 0.29 eV (31%) too low and the 3 recombinations 0.28 eV (22%) too high. In rev-vdW-DF2, 29 differences between them of over 0.2 eV (0.87 on average) were 58% off, and 86% had the right sign. So rev-vdW-DF2 missed our pass mark (0.2 eV and 25%, with differences under 50% off and 85% right in sign). RPBE met it. Trends between faces are barely tested. No measured case had a halogen, a precursor or a large ligand, or was on Mo or a silicide.", "In all 26 whole reactions that were checked against tabulated enthalpies (of metal halides, carbonyls and RuO₄), all four methods put the way from the gaseous precursor to the film too far uphill, by a mean 1.6 to 1.9 eV a molecule (47% to 57% of the mean size). Their spread doesn't show this error, and how it's shared among the steps is unknown.", "A random 162 steps were searched again on PET-MAD alone, about three times as hard and from another seed. In rev-vdW-DF2 its top was over 0.1 eV lower (about 14% of a typical barrier) in 24, and that much higher in 11. Only 10 of the lower ones were converged saddles that lead to the products, and those were at most 0.5 eV lower.", "As a test of the program alone, VASP made r²SCAN+rVV10 single points on the same structures for 1099 steps of smaller fragments without spin. Its barriers differed from our DFT code's by a mean 0.004 eV (0.6% of their mean size), and by at most 0.03."], "outcome": "On the lowest proposed path DFT couldn't converge this step's saddle, so the barrier is only an estimate, which may be too high or too low. The top is no stationary point: DFT relaxed it with its reacting coordinates held where PET-MAD's path was highest, and with springs on any other bond within the adsorbate that was about to part. ", "reaction_energy_eV": {"rev-vdW-DF2": 0.34, "r²SCAN+rVV10": 0.22, "optB88-vdW": 0.42, "RPBE": 0.1, "range": "0.32 eV, 119% of their mean size (0.20 eV without RPBE)", "signs": "agree"}, "in_rev-vdW-DF2": {"apart": {"NiCl2*": "Ni to 1 Ni and 2 Si; Cl to 1 Si (×2)", "SiI3*": "Si to 1 Si", "NiCl*": "Ni to 3 Ni and 4 Si; Cl to 1 Si", "SiClI3*": "no bond to the slab"}, "at_the_top": {"bonds_to_the_slab_Å": {"Ni1–Si(s)": [2.19], "Ni1–Ni(s)": [2.6], "Cl2–Si(s)": [2.17], "Cl3–Si(s)": [2.29], "I4–Si(s)": [2.6], "Si5–Si(s)": [2.52]}, "own_bonds_Å": {"Ni1–Cl2": 2.45, "Ni1–Si5": 2.35, "Cl3–Si5": 2.5, "I4–Si5": 3.01, "Si5–I6": 2.55, "Ni1–I7": 2.49, "Si5–I7": 2.99}, "bader_charge_e": -1.49, "bader_charges_e": {"Ni1": -0.0, "Cl2": -0.67, "Cl3": -0.66, "I4": -0.32, "Si5": 0.8, "I6": -0.37, "I7": -0.27}, "work_function_eV": {"clean": 4.74, "with_it": 5.3}, "d_band_centre_of_the_bonded_atoms_when_clean_eV": -2.67, "largest_move_of_a_slab_atom_Å": 0.19, "wavenumbers_cm-1": "52i 12 23 40 49 57 63 68 72 82 91 103 122 126 136 165 232 253 267 274 320", "structure_Å": "Ni1 0.00 0.00 1.74; Cl2 1.72 -1.68 2.16; Cl3 -2.59 -1.82 2.22; I4 -1.96 3.63 2.45; Si5 -2.22 0.65 2.13; I6 -4.02 0.80 3.93; I7 0.03 0.79 4.10; Ni(s) 0.08 -0.91 -0.69; Si(s) 0.13 1.36 0.02; Si(s) 2.05 -2.00 0.04; Si(s) -1.83 -2.02 0.07; Si(s) -1.77 4.59 0.04; Si(s) -3.55 1.24 0.07"}}, "notes": ["SiClI3* is taken as it lands from the gas, with no full bond from its Si to the slab. A form with one may be much lower, and may be the one in which it lands on another face.", "In rev-vdW-DF2, r²SCAN+rVV10, optB88-vdW the top lies below the reactants or the products, so the barrier is only the rise to the higher of those."], "run_times": ["a search for a fragment's poses with the learned potential PET-MAD (111 atoms): 668 s on 16 vCPUs (AMD EPYC).", "a search for a step's saddles with the learned potential PET-MAD (115 atoms): 2,500 s on 16 vCPUs (Intel Xeon).", "rev-vdW-DF2 search for a saddle and its ends in our DFT code, with the learned potential PET-MAD choosing the steps (115 atoms): 1,257 s on 16 vCPUs (AMD EPYC).", "rev-vdW-DF2 relaxation of a slab in our DFT code (108 atoms): 33 s on 16 vCPUs (AMD EPYC).", "rev-vdW-DF2 single point on a slab in our DFT code, with a search for lower electronic states, 3 runs (108 to 115 atoms): 26 to 312 s each on 16 vCPUs (AMD EPYC).", "r²SCAN+rVV10 single point on a slab in our DFT code, with a search for lower electronic states, 2 runs (108 to 115 atoms): 128 to 173 s each on 16 vCPUs (AMD EPYC).", "optB88-vdW single point on a slab in our DFT code, with a search for lower electronic states, 2 runs (108 to 115 atoms): 47 to 66 s each on 16 vCPUs (AMD EPYC).", "RPBE single point on a slab in our DFT code, with a search for lower electronic states, 2 runs (108 to 115 atoms): 45 to 68 s each on 16 vCPUs (AMD EPYC).", "searches for saddles and their ends with a learned potential, and not DFT (115 atoms): 20 s on one shared H100.", "rev-vdW-DF2 force constants of an adsorbate by finite differences in our DFT code, 2 runs (115 atoms): 277 to 375 s each on 16 vCPUs (AMD EPYC)."]}